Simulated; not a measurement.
{"formula": "Li2O", "space_group": "Fm-3m", "property": "point defect", "of": {"defect": "Na on Li's site"}, "method": {"name": "HSE06 supercell at one k-point, with the atoms held where r²SCAN left them after a search in PBEsol, and corrected for its size", "program": "VASP 6.6.1, with our DFT code for the band gap and the permittivities, and pydefect 0.10.1 for the correction", "known_error": "This sort of defect wasn't checked systematically, but donors' levels deeper than 0.1 eV were 0.3 eV from measured ones on average, and anion vacancies' 0.5 eV; it binds localised holes less deeply than our study in r²SCAN, by up to 2 eV in the widest gaps."}, "notes": ["An electron that might trap itself beside it wasn't sought.", "The remaining notes are on the crystal's structure and ground state.", "The gap in r²SCAN is typically 20 to 30% too narrow, by our tests."], "caution": "Some of these results are doubtful; see the notes after them.", "structure": {"cell": {"a": 4.573}, "sites": [["Li", "8c", 0.25, 0.25, 0.25], ["O", "4a", 0, 0, 0]], "relaxed_in": "r²SCAN", "starting_structure": "a measured one from the Crystallography Open Database"}, "values": {"stable_charges": null, "transition_levels": null}, "ground_state": {"method": "r²SCAN", "program": "our DFT code", "energy_above_hull_meV_per_atom": 0, "magnetic_order": "none"}, "notes_on_the_results": {"notes": ["Charges from +2 to −2 were calculated, in a supercell of 81 atoms whose images lie 9.7 Å apart. There, at one mean-value k-point, away from Γ, VASP relaxed 15 defect structures with PBEsol, and then, with r²SCAN, the best at each charge that the defect held. A relaxation stops, often at its first step in the second functional, once it is predicted to gain under 4 meV more in the first or 8 meV in the second, and that gain is counted. One that runs out of steps may have up to 50 meV left. The size correction (after Kumagai and Oba) uses a static permittivity of 7.0.", "VASP then ran HSE06 on two of the defect's structures and on the perfect cell, with the atoms held. Those are the states that were stable in r²SCAN or might become so, and the hybrid hasn't tested any other charge. The valence-band top is the perfect cell's highest level, moved by r²SCAN's step from its k-point to the true top, and the gap of 6.7 eV is HSE06's by our DFT code.", "Its levels in HSE06 aren't settled, since the study in r²SCAN, with self-interaction taken out, traps a hole on it, and the hybrid binds it less than that study does, and by under 0.6 eV if at all, on a structure from that study.", "Counting from the valence-band top, the study from r²SCAN's energies, in the same gap, has (+1/0) at 0.73 eV. That study's energy at a charge of +1 isn't plain r²SCAN's, whose self-interaction tends to spread a carrier. The trapped hole's energy is taken from its orbital, as calculated in the same structure without that carrier.", "These further numbers aren't settled. By HSE06's own states, at +1 and 0, (+1/0) lies 0.05 eV inside the valence band, and the charge is 0 throughout the gap. The energy of so spread a hole depends on the cell. At its one k-point, the perfect crystal's highest filled level lies 0.04 eV below the valence-band top, and the hole gains up to 0.20 eV by exchange with itself."]}, "run_times": {"this_property": ["Our DFT code, r²SCAN single point (3 atoms, 7×7×7 k-mesh): 1 s on 4 vCPUs (AMD EPYC).", "Our DFT code, HSE06 single point with band energies (3 atoms, 6×6×6 k-mesh, bands at 1 k-point): 3 s on 16 vCPUs (Intel Xeon).", "Our DFT code, r²SCAN single point with band energies (3 atoms, 9×9×9 k-mesh, bands at 4 k-points): 1 s on 4 vCPUs (AMD EPYC).", "Our DFT code, r²SCAN DFPT Γ-point phonons, permittivity and Born charges with their ground state (3 atoms, 7×7×7 k-mesh): 3 s on 4 vCPUs (AMD EPYC).", "pydefect, finite-size charge corrections, 17 runs: 2 to 3 s each on 4 vCPUs, summing to 36 s.", "Its runs, timed or not, include those on the perfect crystal, and the semilocal search for the defect's structures."]}}